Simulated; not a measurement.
{"formula": "Cr6AlGe", "space_group": "Pm-3", "property": "magnetic ground state among collinear orders", "method": {"name": "r²SCAN", "program": "dft", "known_error": "On metals of V to Ni other than oxides and halides in our tests, it told rightly whether a magnet has a net moment or is an antiferromagnet in 82 of 96, made strong magnets' net moments 14% too large on average, and gave moments to 13 of 22 that have no magnetic order. Its competing phases and elements may have used any of our builds. Put on one zero, their energies agreed within 0.13 meV per atom in nine of ten, but about one magnetic run in fifty ended in another state."}, "notes": ["The moments are spins alone, and a site's is that within a sphere whose radius is about 0.4 of its atom's shortest bond.", "r²SCAN puts the magnetic metals Cr, Fe and Co too low in energy beside many of their compounds, so one that has been made can seem unstable, most of all where that element is among its competing phases.", "Plain r²SCAN's moments in the antiferromagnetic metals that we tested were about right where the measured ones are large, but 1 to 2 μB too high where those are about 2 μB or less. Plain r²SCAN also gives moments, small or large, to many metals that have no magnetic order."], "caution": "Some of these results are doubtful; see the notes after them.", "values": {"magnetic_order": "antiferromagnetic", "kind_of_order_is_decided_in_this_method": true, "net_moment_μB_per_formula_unit": 0.0, "site_moments_μB": {"Cr": [2.23, -2.23]}, "list_of_orders": [{"order": "the ground state's order (spins opposed in all of the Cr–Cr pairs at 2.36 Å and half at 2.89 Å)", "energy_meV_per_magnetic_atom": -210}, {"order": "spins opposed in 2/3 of the Cr–Cr pairs at 2.36 Å and 2/3 at 2.89 Å (1.4 to 2.2 μB on Cr)", "energy_meV_per_magnetic_atom": -88}, {"order": "spins opposed in half of the Cr–Cr pairs at 2.36 Å and half at 2.89 Å (0.9 μB on Cr)", "energy_meV_per_magnetic_atom": -11.7}, {"order": "spins opposed in half of the Cr–Cr pairs at 2.36 Å and half at 2.89 Å (0.7 μB on Cr)", "energy_meV_per_magnetic_atom": -4.6}, {"order": "no moments", "energy_meV_per_magnetic_atom": 0}]}, "structure": {"cell": {"a": 4.715}, "sites": [["Cr", "6f", 0.25, 0, 0.5], ["Al", "1a", 0, 0, 0], ["Ge", "1b", 0.5, 0.5, 0.5]], "relaxed_in": "r²SCAN", "starting_structure": "a guess, made by putting other elements into another crystal's structure, and relaxing or resizing it with learned potentials"}, "ground_state": {"method": "r²SCAN", "program": "dft", "energy_above_hull_meV_per_atom": 99}, "notes_on_the_results": {"notes": ["By their coarse meshes of k-points, the list's energies can be several meV off.", "Spins are opposed in all of the Cr–Cr pairs at 2.36 Å and in half at 2.89 Å. The spins form alternating (111) layers, 1.4 Å apart.", "This is the lowest state found from 26 collinear starts. The list's distances and energies, per Cr, are from rougher runs with fewer k-points, on one structure close to the final one. With the two compared states relaxed and with the full k-points, this state lies 96 meV per Cr below the state without moments. The list leaves out further states, from −0.5 up.", "In its magnetic order, a distortion strains the crystal by up to 1.1%, which is averaged out in the structure that is given."]}}